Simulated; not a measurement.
{"formula": "Mg2CdSeS2", "space_group": "Cmc2_1", "property": "spin–orbit splittings at the band edges", "method": {"name": "r²SCAN with spin–orbit coupling", "program": "dft", "known_error": "In our tests on 11 semiconductors with no atom heavier than tellurium, r²SCAN's split-off energies were typically 5% under the measured ones (in Carrier and Wei, arXiv:cond-mat/0403409), while its gaps are usually too narrow, and its spin splittings have had only one test against measurement (Sakano et al., arXiv:1205.3005)."}, "notes": ["The bands, and so the gap, were made self-consistent with spin–orbit coupling, with no atom moved.", "The remaining notes are on the crystal's structure and ground state.", "The gap in r²SCAN+rVV10 is typically 20 to 30% too narrow, by our tests."], "values": {"r²SCAN_gap_without_the_coupling_eV": 2.99, "r²SCAN_gap_with_the_coupling_eV": 2.93, "valence_top_at": "Γ", "conduction_bottom_at": "Γ", "valence_split_off_energy_eV": 0.2, "valence_spin_splitting_meV": 1, "valence_spin_splitting_coefficient_α_eV_Å": 0.1, "conduction_spin_splitting_meV": 0, "conduction_spin_splitting_coefficient_α_eV_Å": "under 0.05"}, "structure": {"cell": {"a": 12.381, "b": 7.111, "c": 6.644}, "sites": [["Mg", "8b", 0.1739, 0.16, 0], ["Cd", "4a", 0, 0.3204, 0.4832], ["Se", "4a", 0, 0.3204, 0.8823], ["S", "8b", 0.1734, 0.1606, 0.3685]], "relaxed_in": "r²SCAN+rVV10", "starting_structure": "a calculated one from the Alexandria database"}, "ground_state": {"method": "r²SCAN+rVV10", "program": "dft", "energy_above_hull_meV_per_atom": 59, "magnetic_order": "none"}, "notes_on_the_results": {"notes": ["Without the coupling, the valence edge at Γ has three levels within 24 meV. With it, the second pair of levels there lies 14 meV lower than the first, and the third 213 meV lower. That fits one threefold level which the crystal field has split, with a split-off energy of 205 meV, though the levels' orbitals weren't examined.", "Without the coupling, the conduction edge isn't a threefold level that lies clear of the other bands, so it gets no split-off energy.", "Spins at the valence edge: the band's two branches lie 1.0 meV apart. The edge lies 0.005 Å⁻¹ from Γ, where time reversal makes them meet, and under 1 meV higher than the band there. Near Γ they part by 2αk, with a linear coefficient α of 0.10 eV Å along [1 0 0] and next to nothing across it. The spins keep mostly to one axis, along [0 1 0]. Their component along it makes up 99% of their squared length, with each direction of k weighted by its splitting squared. But the spin–orbit field that splits the branches keeps less to one axis than the spins do, since they follow it more fully along some axes than along others. The field's share, which is the largest α² over the sum of α² along α's three principal axes, is 87%, and counts as the overall share.", "Spins at the conduction edge: the band's two branches lie within 1 meV of each other. Near Γ they have no splitting that is linear in k, or one with a coefficient under 0.05 eV Å."]}, "run_times": {"this_property": ["r²SCAN single point, 2 runs (12 atoms): 5 s (36 k-points) and 11 s (128 k-points) on 4 vCPUs (AMD EPYC).", "r²SCAN single point with band energies (12 atoms, 36 k-points, bands at 63 k-points): 17 s on 16 vCPUs (Intel Xeon).", "r²SCAN single point with band energies (12 atoms, 36 k-points, bands at 4 k-points): 6 s on 4 vCPUs (AMD EPYC).", "r²SCAN+SOC single point with band energies (12 atoms, 36 k-points, with a search for the band edges): 5.3 min on 16 vCPUs (AMD EPYC).", "Together these used 91 vCPU-minutes."]}}